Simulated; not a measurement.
{"material": "amorphous Zr₅₇Sc₃₅Sr₈ oxide", "nominal_atomic_percent": {"O": 63.57, "Sc": 12.75, "Sr": 2.91, "Zr": 20.77}, "how_its_cells_were_made": "The learned potential PET-MAD-S 1.6 cooled 6 melts of about 99 atoms (starting temperature 3700 to 4100 K) at 81 to 90 K/ps, with its pressure corrected to DFT's, to 45% of their starting temperature, and then to 300 K in a few ps. VASP, in r²SCAN+rVV10 without spin, then relaxed each glass's atoms and volume at 0 K. Springs kept the hot anions from pairing. So fast a quench leaves more disorder than a real glass has, and the composition may really crystallise or unmix.", "cells": 6, "density": {"method": "The volume that VASP's r²SCAN+rVV10 gave after the learned potential's quench.", "known_error": "It was 4% from the measured density (root mean square) in 45 oxide glasses and dense films.", "g_per_cm3": 4.86}, "thermal_conductivity": {"method": "Calculated by the harmonic theory of Allen and Feldman, in r²SCAN+rVV10 without spin, by our plane-wave PAW DFT code. That relaxed each cell's atoms again at its volume, to 0.003 eV/Å, and found its force constants by perturbation theory, at 500 eV and Γ. They were interpolated to 4×4×4 wavevectors, with the long-ranged forces of the Born charges. A mode's diffusivity sums its couplings to the others by the heat flux, and we gave that sum's delta function a Gaussian's standard deviation of 1.1 to 1.2 meV, which is four spacings of the lower half of the modes. The modes have Bose–Einstein statistics, and the structure is frozen at every temperature. Anharmonicity, the long free paths of sound waves, any electrons' heat and a film's interfaces are left out.", "known_error": "It usually reads low, and it failed its check on films. For about 55 bulk oxide glasses at room temperature, it gave a median 0.8 of the measured value, and 0.65 to 1.1 for eight in ten. About a quarter of those were measured as diffusivities, which we multiplied by our own heat capacities. For 19 oxide and nitride films the median was 0.8 too, but that range was 0.5 to 1.6, and it predicted the changes between one laboratory's films no better than assuming none. In–Zn and In–Ga–Zn oxides read 0.45 to 0.75, and no oxide of Hf or Zr could be checked. Other temperatures are nearly unchecked, and the cold values can be much lower still, as Si₃N₄'s was at 100 K.", "numerical_tests": "In tests on three to fourteen oxide cells each, other k-points, a higher cutoff or HSE06 moved the value at 300 K by under 2%. Twice the atoms moved Al₂O₃'s by 2%, and SiO₂'s by −1 ± 8%. VASP's force constants, with our own sum, agreed within 3% in two cells.", "at_300_k_w_per_m_k": 1.02, "its_standard_error_over_the_cells": 0.01, "by_cell_at_300_k_w_per_m_k": {"1": 1.03, "2": 0.978, "3": 1.06, "4": 0.987, "5": 1.02, "6": 1.02}, "thermal_diffusivity_at_300_k_mm2_per_s": 0.409, "by_temperature_w_per_m_k": {"100 K": 0.481, "150 K": 0.694, "200 K": 0.844, "250 K": 0.945, "300 K": 1.02, "400 K": 1.1, "500 K": 1.14, "600 K": 1.17}}, "minimum_thermal_conductivity": {"method": "Cahill and Pohl's formula, for comparison, with the speeds of sound from Voigt's averages of VASP's r²SCAN+rVV10 elastic constants. For those a learned potential proposed how the ions follow a strain.", "known_error": "For about 75 oxides and nitrides, the value at 300 K was a median 1.0 times the measured one, and 0.7 to 1.6 for eight in ten. Such cells' Young's moduli average about a fifth under the measured ones, so the speeds are probably a tenth low.", "longitudinal_and_transverse_speeds_km_per_s": [6.06, 3.18], "at_300_k_w_per_m_k": 1.1, "at_high_temperature_w_per_m_k": 1.3}, "thermodynamics": {"method": "Our harmonic sums over the same r²SCAN+rVV10 modes of our DFT code, at constant volume.", "known_error": "They weren't checked against measurements. They leave out anharmonicity, expansion, the glass transition and the configurational entropy.", "heat_capacity_j_per_g_k": {"100 K": 0.195, "150 K": 0.311, "200 K": 0.4, "250 K": 0.465, "300 K": 0.511, "400 K": 0.569, "500 K": 0.6, "600 K": 0.619}, "vibrational_entropy_at_300_k_j_per_k_and_mole_of_atoms": 19.0, "zero_point_energy_mev_per_atom": 66.9}, "vibrations": {"method": "Our sums over the same harmonic r²SCAN+rVV10 modes and Allen–Feldman diffusivities of our DFT code, with the cells pooled. A participation ratio is 1 where all atoms share a mode's energy equally.", "known_error": "They weren't checked against measurements. In four cells of various glasses, VASP's wavenumbers agreed within about 5 cm⁻¹ (root mean square). So small a cell describes the lowest band poorly, and overstates a localised mode's participation ratio.", "columns": ["per cent of the modes", "their mean diffusivity in mm²/s", "per cent of the conductivity at 300 K", "their mean participation ratio at Γ", "per cent of the infrared intensity at Γ, by the Born charges of every cell"], "by_wavenumber_per_cm": {"0 to 50": [1.0, 1.331, 4.1, 0.22, 0.1], "50 to 100": [5.4, 0.631, 10.8, 0.24, 0.7], "100 to 150": [8.4, 0.527, 13.6, 0.31, 1.7], "150 to 200": [9.3, 0.473, 13.3, 0.37, 3.8], "200 to 250": [9.0, 0.447, 11.6, 0.43, 6.8], "250 to 300": [9.0, 0.405, 10.1, 0.45, 10.8], "300 to 350": [8.9, 0.368, 8.6, 0.45, 15.8], "350 to 400": [8.8, 0.339, 7.3, 0.43, 15.8], "400 to 450": [8.4, 0.323, 6.2, 0.42, 14.8], "450 to 500": [8.0, 0.29, 4.9, 0.38, 11.7], "500 to 550": [6.9, 0.266, 3.5, 0.35, 8.5], "550 to 600": [5.1, 0.243, 2.2, 0.3, 4.3], "600 to 650": [3.1, 0.229, 1.1, 0.29, 1.6], "650 to 700": [3.5, 0.271, 1.4, 0.28, 1.6], "700 to 750": [3.2, 0.235, 1.0, 0.22, 1.1], "750 to 800": [1.9, 0.148, 0.3, 0.11, 0.8], "800 to 850": [0.2, 0.093, 0.0, 0.04, 0.2]}}, "dielectric_response": {"method": "Perturbation theory in r²SCAN+rVV10 by our DFT code, on a shifted 2×2×2 mesh, with the ions' part from the harmonic modes at Γ. One soft mode can dominate that part in a cell, so these are medians over every cell.", "known_error": "These weren't themselves checked against measurements. In 356 oxide cells both constants were a median 2% above those of a method in VASP, whose static constant erred by about 25% against measured oxides. That one was 1.6 to 1.8 times too high for five of nine films with much La or Zr, and only 0.4 to 0.6 of the four highest measured constants, those of Nb₂O₅, SrTa₂O₆, LaLuO₃ and a bismuth borate.", "electronic_dielectric_constant": 4.41, "static_dielectric_constant": 22.5, "mean_born_charges_e": {"O": -2.53, "Sc": 3.79, "Sr": 2.65, "Zr": 5.04}}, "run_times": ["r²SCAN+rVV10 relaxation, perturbation theory with a field and Allen–Feldman sums in our DFT code, 6 runs (96 to 104 atoms): 418 to 639 s each on 16 vCPUs (AMD EPYC)."]}